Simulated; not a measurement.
{"material": "amorphous Al₈₉Si₁₁ oxynitride with 42% N", "nominal_atomic_percent": {"Al": 38.95, "N": 23.62, "O": 32.62, "Si": 4.81}, "how_its_cells_were_made": "The learned potential PET-MAD-S 1.6 cooled 6 melts of about 104 atoms (starting temperature 3600 to 4100 K) at 79 to 250 K/ps, with its pressure corrected to DFT's, to 45% of their starting temperature, and then to 300 K in a few ps. VASP, in r²SCAN+rVV10 without spin, then relaxed each glass's atoms and volume at 0 K. Springs kept the hot anions from pairing. So fast a quench leaves more disorder than a real glass has, and the composition may really crystallise or unmix.", "cell": "Number 1 of 6. One cell's values scatter about the glass's.", "atoms_in_the_cell": {"Al": 40, "N": 24, "O": 34, "Si": 5}, "structure": {"method": "A learned potential's quench, last relaxed in r²SCAN+rVV10 by our DFT code.", "cubic_cell_side_angstrom": 10.492, "positions_angstrom": {"Al": [[7.51, 1.76, 1.13], [1.14, 9.75, 0.75], [10.13, 4.36, 5.05], [6.32, 4.52, 1.08], [5.52, 2.73, 9.37], [7.91, 3.96, 6.99], [6.31, 1.12, 6.22], [7.42, 7.78, 3.03], [2.38, 2.4, 5.86], [4.76, 5.68, 8.92], [4.84, 5.84, 3.18], [9.46, 10.41, 9.92], [2.28, 1.21, 2.9], [6.74, 0.37, 3.27], [9.41, 1.56, 6.58], [2.16, 5.05, 4.4], [1.69, 6.82, 8.23], [7.92, 5.71, 9.95], [4.14, 1.0, 8.01], [3.26, 7.87, 3.25], [4.22, 0.04, 4.9], [8.65, 2.9, 9.53], [9.7, 1.85, 3.51], [6.46, 7.92, 5.43], [2.7, 6.84, 0.35], [1.28, 10.29, 8.2], [7.94, 9.55, 7.75], [3.5, 8.8, 9.38], [0.88, 10.29, 5.15], [5.09, 3.68, 6.44], [8.65, 6.4, 7.23], [10.33, 8.3, 7.12], [4.27, 0.55, 0.97], [8.75, 9.63, 5.08], [6.53, 9.71, 0.32], [0.21, 7.51, 3.87], [7.08, 4.79, 4.12], [2.91, 2.84, 9.5], [4.81, 2.7, 3.59], [5.43, 7.48, 0.67]], "N": [[6.02, 5.92, 10.3], [2.45, 0.78, 4.77], [9.23, 7.18, 2.61], [6.48, 6.55, 4.04], [6.17, 0.57, 1.5], [1.61, 3.48, 0.14], [0.18, 4.89, 1.63], [9.82, 9.39, 0.92], [7.88, 8.0, 6.73], [5.65, 1.27, 4.44], [3.5, 6.96, 9.12], [8.0, 0.33, 6.37], [10.4, 8.65, 5.33], [7.15, 8.22, 1.27], [4.2, 1.54, 9.87], [5.68, 2.34, 7.55], [4.84, 9.17, 0.03], [0.77, 2.24, 2.67], [3.59, 6.24, 4.47], [4.02, 6.86, 1.79], [6.94, 3.14, 10.47], [8.82, 2.68, 7.81], [5.73, 4.19, 2.85], [7.25, 9.23, 4.12]], "O": [[0.77, 0.33, 9.78], [3.84, 1.88, 2.38], [10.32, 6.66, 7.71], [1.43, 8.55, 7.79], [4.23, 9.15, 3.87], [4.92, 7.75, 6.3], [6.68, 3.94, 5.64], [8.09, 1.67, 2.81], [4.75, 5.32, 7.05], [1.57, 8.15, 3.03], [7.97, 5.21, 1.32], [4.24, 4.05, 9.34], [8.95, 1.52, 0.09], [2.4, 6.3, 6.7], [2.1, 8.47, 0.06], [8.8, 4.56, 3.6], [9.93, 0.27, 4.2], [1.27, 6.04, 9.89], [2.78, 2.28, 7.63], [9.54, 2.64, 5.12], [2.49, 0.04, 1.59], [8.97, 7.07, 10.18], [1.36, 3.79, 5.45], [7.57, 10.04, 9.42], [0.53, 5.81, 4.34], [4.86, 0.08, 6.6], [3.04, 10.18, 8.38], [0.57, 0.7, 6.74], [3.91, 3.26, 5.17], [9.49, 4.46, 9.78], [8.92, 5.12, 6.07], [2.51, 4.31, 2.82], [9.67, 9.57, 8.23], [7.6, 5.32, 8.19]], "Si": [[1.35, 3.61, 1.89], [9.26, 5.46, 2.3], [8.9, 8.02, 1.0], [3.91, 6.51, 6.15], [0.46, 4.74, 10.44]]}}, "density": {"method": "The volume that VASP's r²SCAN+rVV10 gave after the learned potential's quench.", "known_error": "It was 4% from the measured density (root mean square) in 45 oxide glasses and dense films.", "g_per_cm3": 3.02}, "thermal_conductivity": {"method": "Calculated by the harmonic theory of Allen and Feldman, in r²SCAN+rVV10 without spin, by our plane-wave PAW DFT code. That relaxed the cell's atoms again at its volume, to 0.003 eV/Å, and found its force constants by perturbation theory, at 500 eV and Γ. They were interpolated to 4×4×4 wavevectors, with the long-ranged forces of the Born charges. A mode's diffusivity sums its couplings to the others by the heat flux, and we gave that sum's delta function a Gaussian's standard deviation of 1.6 meV, which is four spacings of the lower half of the modes. The modes have Bose–Einstein statistics, and the structure is frozen at every temperature. Anharmonicity, the long free paths of sound waves, any electrons' heat and a film's interfaces are left out.", "known_error": "It usually reads low, and it failed its check on films. For about 55 bulk oxide glasses at room temperature, it gave a median 0.8 of the measured value, and 0.65 to 1.1 for eight in ten. About a quarter of those were measured as diffusivities, which we multiplied by our own heat capacities. For 19 oxide and nitride films the median was 0.8 too, but that range was 0.5 to 1.6, and it predicted the changes between one laboratory's films no better than assuming none. In–Zn and In–Ga–Zn oxides read 0.45 to 0.75, and no oxide of Hf or Zr could be checked. Other temperatures are nearly unchecked, and the cold values can be much lower still, as Si₃N₄'s was at 100 K.", "cautions": ["Some of these results are doubtful; see the notes after them."], "at_300_k_w_per_m_k": 1.4, "along_x_y_and_z_at_300_k_w_per_m_k": [1.48, 1.31, 1.41], "by_temperature_w_per_m_k": {"100 K": 0.525, "150 K": 0.844, "200 K": 1.09, "250 K": 1.27, "300 K": 1.4, "400 K": 1.57, "500 K": 1.67, "600 K": 1.73}, "notes_on_the_results": {"cautions": ["In this cell, halving or doubling the Gaussian changes the value at 100 K by 13%."]}}, "dielectric_response": {"method": "Perturbation theory in r²SCAN+rVV10 by our DFT code, on a shifted 2×2×2 mesh, with the ions' part from the harmonic modes at Γ. One soft mode can dominate that part in a cell.", "known_error": "These weren't themselves checked against measurements. In 356 oxide cells both constants were a median 2% above those of a method in VASP, whose static constant erred by about 25% against measured oxides. That one was 1.6 to 1.8 times too high for five of nine films with much La or Zr, and only 0.4 to 0.6 of the four highest measured constants, those of Nb₂O₅, SrTa₂O₆, LaLuO₃ and a bismuth borate.", "electronic_dielectric_constant": 3.34, "static_dielectric_constant": 8.28, "mean_born_charges_e": {"Al": 2.65, "N": -2.27, "O": -1.97, "Si": 3.1}}, "notes_on_the_results": {"remarks": ["1 of the 6 melts showed Bragg peaks at first, and ended amorphous only when cooled again, faster."]}, "run_times": ["r²SCAN+rVV10 relaxation, perturbation theory with a field and Allen–Feldman sums in our DFT code (103 atoms): 399 s on 16 vCPUs (AMD EPYC)."]}